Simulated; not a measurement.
{"conductor": "Al (fcc)", "boundary": "Σ3 (112)[1-10] symmetric tilt boundary", "disorientation_deg": 60, "series": ["The resistance of grain boundaries in Al (fcc): symmetric tilt about [1-10]", "The resistance of grain boundaries in Al (fcc): symmetric tilt about [-111]", "The resistance of grain boundaries in Al (fcc): the misorientation of the (111) twin, on other planes through [1-10]", "The resistance of the Σ3 (112)[1-10] symmetric tilt boundary in cubic conductors"], "method": "Landauer transmission at zero bias between two semi-infinite perfect crystals, from plane-wave PAW DFT in our DFT code, in r²SCAN, PBEsol and LAK (the meta-GGA of Lebeda, Aschebrock and Kümmel), all on one structure. The junction's potential comes from a slab of 60 atoms, with about 15 Å or more of each crystal, k-points that span 38 Å or more, a Gaussian smearing of 0.1 eV and no search for lower electronic states. The program then solved that slab again with Fermi–Dirac occupations at 300 K, on k-points that it chose for an error of 1% in the resistance (160 inequivalent ones in r²SCAN, where the table of runs counts the first run's). Each crystal's potential comes from a bulk run of its own. The plane waves fade out smoothly around 300 eV in r²SCAN, 300 eV in PBEsol and 570 eV in LAK. The conductance per area, G, is averaged over the electrons' energies at 300 K, with the atoms at rest, and is summed over 1,177 inequivalent k-points in r²SCAN, which the program refined. With G₁ and G₂ the perfect crystals' ballistic conductances, the specific resistance is 1/G − (1/G₁ + 1/G₂)/2, a formula that takes the arriving electrons' directions to be randomised. 1 fΩ m² is 10⁻¹⁵ Ω m².", "structure_found_by": "The clean boundary is flat, ordered and at 0 K. 2,424 trials on interatomic potentials, ranked by the learned potential PET-MAD, proposed its forms. r²SCAN relaxed the best in a periodic bicrystal, whose boundaries are about 13 Å apart, and this is the lowest that ended soundly, or the simplest that ties with it. It was then set between two perfect crystals at r²SCAN's lattice, which were held at the offset of that bicrystal's grains, and r²SCAN relaxed the 20 Å between them again, in a slab with about 7 Å or more of each.", "tests": "On 15 ordered grain boundaries in 11 conductors, 25 Å of each crystal in the slab changed the resistance by at most 0.5%. Relaxing a region about 10 Å thicker around each of those boundaries changed its resistance by at most 2%. As a second code, SIESTA with TBtrans repeated 200 of our smaller ordered boundaries in PBEsol, on the same structures and by the same formula. Of those, 95 had a guest, and 183 were drawn at random. It gave no result on 2 more. Our DFT code's whole resistance differed from SIESTA's by a median 1.3%, and by at most 20%.", "lab_check": "This method missed its lab check. As a share of what measured polycrystals show for each boundary crossed, which is itself uncertain by up to twofold, the median resistance of clean coincidence boundaries was about 90% in Al, 20% in Cu and 20% in Ni. Against less certain measurements it was about 50% in Au and 80% in Mo. Aluminium's coherent twin resisted 9 times as much as in its one measurement, in each of two programs. Earlier studies by this method missed too, as real boundaries in bulk metals resisted more than the calculated ones.", "results": {"r²SCAN": {"specific_resistance_fOhm_m2": 0.341, "conductance_per_fOhm_m2": 0.9562, "perfect_crystal's_ballistic_conductance_per_fOhm_m2": 1.42, "percent_of_channels_reflected": 32.6, "program's_estimate_of_the_k_sum's_error_in_the_conductance_percent": 0.6}, "PBEsol": {"specific_resistance_fOhm_m2": 0.297, "conductance_per_fOhm_m2": 1.036, "perfect_crystal's_ballistic_conductance_per_fOhm_m2": 1.5, "percent_of_channels_reflected": 30.8, "program's_estimate_of_the_k_sum's_error_in_the_conductance_percent": 0.5}, "LAK": {"specific_resistance_fOhm_m2": 0.353, "conductance_per_fOhm_m2": 0.9324, "perfect_crystal's_ballistic_conductance_per_fOhm_m2": 1.39, "percent_of_channels_reflected": 32.9, "program's_estimate_of_the_k_sum's_error_in_the_conductance_percent": 0.6}}, "range_across_methods_as_percent_of_their_mean": 16.8, "resistivity_that_one_such_boundary_across_a_line_every_10_nm_would_add_uOhm_cm": {"r²SCAN": 3.41, "PBEsol": 2.97, "LAK": 3.53}, "copper_calculated_likewise": {"boundary": "Σ3 (112)[1-10] symmetric tilt boundary", "specific_resistance_fOhm_m2": {"r²SCAN": 0.105, "PBEsol": 0.104, "LAK": 0.109}, "this_boundary's_over_that": {"r²SCAN": 3.2, "PBEsol": 2.9, "LAK": 3.2}}, "the_boundary": {"about": "In r²SCAN, for the clean boundary in the periodic bicrystal. A bond joins atoms within 3.41 Å. An atom is disturbed if its neighbours lie, as a root mean square, over a tenth of the shortest bond from their places in either grain.", "lattice_constants_A": [3.995, 3.995, 3.995], "energy_J_m2": 0.508, "excess_volume_A3_per_A2": 0.34, "repeat's_area_A2": 19.5, "the_boundary's_plane_is": "no mirror or glide plane", "disturbed_atoms_per_nm2": 30.7, "net_bonds_missing_per_nm2": 15.4, "shortest_distances_A": {"bicrystal": {"Al–Al": 2.7}, "bulk": {"Al–Al": 2.82}}}, "its_electrons": {"method": "r²SCAN", "percent_reflected_at_0.15_eV_below_the_Fermi_level_at_it_and_0.15_eV_above": [31, 33, 32]}, "structure": {"repeat_in_the_plane_A": [[2.8246, 0.0, 0.0], [0.0, 6.9189, 0.0]], "lower_crystal": {"fills_the_heights_below_A": 3.576, "vectors_A": [[-2.8246, 0.0, 0.0], [0.0, -6.9189, 0.0], [1.4123, -2.3063, 0.8154]], "atoms_A": [["Al", 0.706, 2.69, 6.43]]}, "atoms_between_A": [["Al", 2.118, 2.702, 3.985], ["Al", 0.706, 0.398, 4.796], ["Al", 2.118, 5.021, 5.611], ["Al", 0.706, 2.713, 6.43], ["Al", 2.118, 0.406, 7.259], ["Al", 0.706, 5.022, 8.045], ["Al", 2.118, 2.711, 8.874], ["Al", 0.706, 0.402, 9.733], ["Al", 2.118, 5.024, 10.485], ["Al", 0.706, 2.712, 11.311], ["Al", 2.118, 0.429, 12.255], ["Al", 0.706, 5.015, 12.893], ["Al", 0.706, 2.09, 14.039], ["Al", 2.118, 4.272, 15.073], ["Al", 0.706, 6.601, 15.579], ["Al", 2.118, 1.933, 16.528], ["Al", 0.706, 4.251, 17.433], ["Al", 2.118, 6.564, 18.136], ["Al", 0.706, 1.94, 18.997], ["Al", 2.118, 4.251, 19.843], ["Al", 0.706, 6.561, 20.614], ["Al", 2.118, 1.943, 21.445], ["Al", 0.706, 4.244, 22.278], ["Al", 2.118, 6.55, 23.072]], "upper_crystal": {"fills_the_heights_above_A": 23.487, "vectors_A": [[2.8246, 0.0, 0.0], [0.0, 6.9189, 0.0], [-1.4123, 2.3063, 0.8154]], "atoms_A": [["Al", 2.118, 4.229, 19.818]]}}, "run_times": ["r²SCAN relaxation between two leads, in our DFT code (42 atoms): 13 s on 16 vCPUs (AMD EPYC).", "r²SCAN transmission in our DFT code (60 atoms): 208 s on 32 vCPUs (AMD EPYC).", "PBEsol transmission in our DFT code (60 atoms): 183 s on 32 vCPUs (AMD EPYC).", "LAK transmission in our DFT code (60 atoms): 426 s on 32 vCPUs (AMD EPYC)."]}